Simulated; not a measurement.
{"formula": "Ce2Ru2Pb", "space_group": "Cmmm", "property": "band gap", "method": {"name": "HSE06, without phonons or spin–orbit coupling", "program": "dft", "known_error": "In our tests HSE06 closed several narrow gaps, of up to 0.3 eV, and an optical one of 0.75 eV. A zero can also be false where the real crystal has a lower symmetry."}, "notes": ["The remaining notes are on the crystal's structure and ground state.", "r²SCAN leaves the 4f electron of trivalent Ce at the Fermi level, which can make an insulator a metal. A partly filled 4f shell has several states in r²SCAN, and a calculation can end in one that is up to 0.1 eV per atom above the lowest."], "structure": {"cell": {"a": 3.811, "b": 15.778, "c": 3.737}, "sites": [["Ce", "4i", 0, 0.1488, 0], ["Ru", "4j", 0, 0.3227, 0.5], ["Pb", "2c", 0.5, 0, 0.5]], "relaxed_in": "r²SCAN", "starting_structure": "a calculated one from the Alexandria database"}, "values": {"band_gap_eV": 0.0, "band_gap_with_spin_orbit_eV": null}, "ground_state": {"method": "r²SCAN", "program": "dft", "energy_above_hull_meV_per_atom": 22, "band_gap_eV": 0.0, "band_gap_with_spin_orbit_eV": 0.0, "magnetic_order": "none"}, "notes_on_the_results": {"notes": ["HSE06 with spin–orbit coupling wasn't run, since so plain a metal would have no gap with it either."]}, "run_times": {"this_property": ["HSE06 single point with band energies (5 atoms, 189 k-points, bands at 13 k-points): 1.7 min on 16 vCPUs (AMD EPYC)."]}}